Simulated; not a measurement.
{"property": "adsorption energy", "adsorbate": "H2O", "adsorbate_name": "water", "adsorbate_formula": "H2O", "surface": "a free monolayer of h-BN", "series": ["Adsorption of the hydrides of C, N, O and F on a free monolayer of h-BN, changing the element", "Adsorption of water and the alcohols, ROH, on a free monolayer of h-BN, changing the group R", "Adsorption of OHx on a free monolayer of h-BN, changing the number of H", "Adsorption of oxidants on a free monolayer of h-BN, changing the oxidant", "Adsorption of H2O on layered materials, changing the material"], "definition": "The energy of the slab with one adsorbate, less those of the relaxed clean slab and the free adsorbate, so that a negative one means binding. It has no zero-point, thermal or spin–orbit term.", "method": "Plane-wave PAW DFT, with a dipole correction and Gaussian smearing of 0.01 eV, extrapolated to none. r²SCAN+rVV10 relaxed the slabs at a cutoff of 570 eV with the Γ point. rev-vdW-DF2, RPBE-D3, HSE06-D3 and ωB97M-V are self-consistent single points on those structures, at 510 eV (570 for ωB97M-V). D3 is the dftd3 library's, with zero damping for RPBE and Becke–Johnson damping for HSE06. The free adsorbate is in a box, at Γ. The DFT code's cutoffs are the middle of a smooth edge, and its single points have its search for lower electronic states. The slab's runs have no spin, and that with the adsorbate was tested for a magnetic state.", "slab": "The sheet has the bulk crystal's lattice, and one atom is held so that it can't drift. Its cell has 25 B and 25 N, and one adsorbate on one side, which is 0.74 per nm².", "search": "The learned potential PET-MAD with D3 proposed poses from 80 starts and 24 further moves. DFT took a few steps in 10 trials, and went on to relax 4. The search was for the whole molecule, and didn't look for its reactions, whose products may lie much lower. Starts were put in contact, so a barrier may lie between the gas and a structure here.", "known_errors": "Against 9 measured energies of hydrocarbons, N₂ and CO on graphite or graphene, r²SCAN+rVV10 passed our check. It missed them by 0.01 eV on average (3% of their mean), and changes between like cases by 0.02 eV (7%). The other methods' errors in the energies were 6% in rev-vdW-DF2 and 6% in RPBE-D3. No other layered crystal was checked, so this case counts as unchecked. In 76 adsorptions of molecules on silicon and, less often, its oxide and nitride, mostly weak ones, the mean differences from our values corrected to CCSD(T) were 8% (0.05 eV) for r²SCAN+rVV10, 10% for rev-vdW-DF2, 12% for ωB97M-V, 15% for RPBE-D3 and 17% for HSE06-D3. In 70 random cases, two searches that were at least as thorough as this one differed by over 0.05 eV in five (by up to 1.2 eV, or about 50%), and in a sixth only one of them found a minimum with the molecule whole. So a lower structure is missed in a few per cent or more. In 25 cases, 1.3 to 2 times the area moved the energy by 0.02 eV on average (1%), and 0.19 at most. In 27 cases on nine crystalline faces, a slab half as thick again moved it by 0.01 eV on average (1%) and 0.08 at most, but on rutile TiO₂(110) the thickness moved it by up to 0.3 eV (12%).", "adsorption_energy_eV": {"r²SCAN+rVV10": -0.15, "rev-vdW-DF2": -0.13, "RPBE-D3": -0.14, "HSE06-D3": -0.13, "ωB97M-V": -0.14}, "agreement": "The 5 functionals agree on the sign. They span 0.02 eV, or 13% of r²SCAN+rVV10's value.", "in_r²SCAN+rVV10": {"geometry": {"about": "A bond here is a distance within 0.4 Å of the sum of two covalent radii, or 0.3 Å with H.", "binding": "No atom of it is within bonding distance of the surface. It donates 1 hydrogen bond.", "hydrogen_bonds_ang": [{"adsorbate O–H···N": 2.27}], "height_of_its_lowest_O_over_the_outermost_B_and_N_ang": 3.06, "its_most_changed_bonds_free_and_adsorbed_ang": {"O–H": [[0.96, 0.964], [0.96, 0.96]]}, "largest_move_in_the_slab_but_for_H_ang": {"N": 0.03}, "shortest_distance_to_its_periodic_images_ang": 11.96}, "parts_of_the_energy_eV": {"straining_the_slab": 0.01, "straining_the_adsorbate": 0.0, "joining_the_two_in_those_shapes": -0.16}, "rVV10's_term_within_the_whole_eV": -0.06, "bader_charges_e": {"net_on_the_adsorbate's_atoms": -0.02, "at_its_closest_bonds_before_and_after": {"adsorbate H (which had bonds to 1 O)": [0.57, 0.57], "surface N (which had bonds to 3 B)": [-2.31, -2.31]}}, "dipole_of_the_free_adsorbate_debye": 1.84, "shift_of_the_vacuum_level_on_adsorption_eV": 0.05, "vibrations": {"about": "Harmonic and unscaled. The slab is fixed. Modes against the surface are rough, and those under 100 cm⁻¹ aren't listed.", "free_per_cm": [3914, 3808, 1639], "adsorbed_per_cm": [3881, 3748, 1631, 318, 193], "change_of_zero_point_energy_on_adsorption_eV": 0.04}, "structure": {"about": "In Å, from the slab's nearest atom, with z along the outward normal.", "cell_ang": [[12.503, 0.0, 0.0], [-6.251, 10.828, 0.0], [0.0, 0.0, 17.0]], "adsorbate": ["O 0.65 -0.55 3.03", "H 0.15 -0.19 3.77", "H 0.23 -0.19 2.25"], "nearest_atoms_of_the_slab": ["N 0.00 0.00 0.00", "B 0.00 -1.45 -0.03", "B 1.25 0.72 -0.03", "B -1.25 0.72 -0.02", "N 1.25 -2.17 -0.05", "N 2.50 0.00 -0.04", "N -1.25 -2.17 -0.03", "N 1.25 2.17 -0.03", "B 2.50 -1.44 -0.04", "N -2.50 0.00 -0.02", "N -1.25 2.17 -0.01", "B -2.50 -1.44 -0.02", "B 0.00 2.89 -0.02"]}}, "orbital_levels_from_the_vacuum_eV": {"about": "A thin slab's edges differ from a thick crystal's, and may be those of either face. An empty level within 1.2 eV of the vacuum is left out.", "r²SCAN+rVV10": {"clean_slab_over_the_whole_zone": {"highest_filled": -6.03}, "free_adsorbate": {"highest_filled": -7.59}, "clean_slab_on_the_mesh": {"highest_filled": -6.44}, "with_the_adsorbate_on_the_mesh": {"highest_filled": -6.46, "shares_of_those_on_the_adsorbate": [0.0]}}, "HSE06": {"clean_slab_over_the_whole_zone": {"highest_filled": -6.57}, "free_adsorbate": {"highest_filled": -8.68}, "clean_slab_on_the_mesh": {"highest_filled": -7.0}, "with_the_adsorbate_on_the_mesh": {"highest_filled": -7.03, "shares_of_those_on_the_adsorbate": [0.0]}}}, "runs_below": "They are those on the slab with its adsorbate, and any that ran out of memory. The references' had like inputs, and are left out with their warnings. The first steps were stopped after six on purpose, which the DFT code can call a failure.", "run_times": ["search for poses with the learned potential PET-MAD-S 1.6.0 and D3 (53 atoms): 836 s on 16 vCPUs (AMD EPYC).", "r²SCAN+rVV10 first steps from several poses in the DFT code, 3 runs (53 atoms): 92 to 199 s each on 8 vCPUs (AMD EPYC).", "r²SCAN+rVV10 relaxation, 4 runs (53 atoms): 12 to 117 s each on 8 vCPUs (AMD EPYC).", "r²SCAN+rVV10 forces at displaced structures, for vibrations, in the DFT code (53 atoms): 190 s on 8 vCPUs (AMD EPYC).", "r²SCAN+rVV10 single point, 2 runs (53 atoms): 64 to 84 s each on 8 vCPUs (AMD EPYC).", "rev-vdW-DF2 and RPBE single points (53 atoms): 14 s on 8 vCPUs (AMD EPYC).", "HSE06 single point (53 atoms): 14 s on one H200.", "ωB97M-V single point (53 atoms): 18 s on one H200."]}